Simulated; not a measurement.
{"formula": "NbNiIr2", "space_group": "P4/mmm", "property": "electric field gradients and quadrupole couplings", "method": {"name": "r²SCAN", "program": "our DFT code", "known_error": "These runs use our DFT code's usual PAW data, as the ground state did."}, "notes": ["The gradients are for atoms at rest. Vzz is the tensor's principal value of largest size. A coupling is the size of eQVzz/h, for the isotope's tabulated quadrupole moment Q (Stone, IAEA, INDC(NDS)-0833, 2021).", "Spin–orbit coupling is left out, which can move the gradients at and beside Ir. In our tests it moved some heavy elements' by next to nothing, and Bi's in Bi₂Se₃ by over half.", "The gradients are those of the magnetic state, whose order, uneven filling of the orbitals or slight distortion can give a site a gradient or an asymmetry that the structure's symmetry forbids. Where it makes a site's atoms differ, the largest is given. An NQR line leaves out the hyperfine field of that order, which would split it.", "The remaining notes are on the crystal's structure and ground state.", "r²SCAN can give a metal moments that are too large, or that the real one lacks, and can choose the wrong order."], "caution": "Some of these results are doubtful; see the notes after them.", "structure": {"cell": {"a": 3.89, "c": 3.719}, "sites": [["Nb", "1a", 0, 0, 0], ["Ni", "1c", 0.5, 0.5, 0], ["Ir", "2e", 0, 0.5, 0.5]], "relaxed_in": "r²SCAN", "starting_structure": "a calculated one from the Alexandria database"}, "values": {"sites": {"Nb": {"Vzz_1e21_V_per_m2": -3.07, "asymmetry": 0.0, "isotope": "93Nb", "quadrupole_coupling_size_MHz": 23.8, "highest_NQR_line_MHz": 3.96}, "Ni": {"Vzz_1e21_V_per_m2": 0.14, "asymmetry": 0.0, "isotope": "61Ni", "quadrupole_coupling_size_MHz": 0.539, "highest_NQR_line_MHz": 0.27}, "Ir": {"Vzz_1e21_V_per_m2": 13.7, "asymmetry": 0.17, "Vzz_axis": "along c", "isotope": "191Ir", "quadrupole_coupling_size_MHz": 270, "highest_NQR_line_MHz": 135}}}, "ground_state": {"method": "r²SCAN", "program": "our DFT code", "energy_above_hull_meV_per_atom": 51, "magnetic_order": "ferromagnetic"}, "notes_on_the_results": {"notes": ["By Löwdin's projections in our DFT code, Ir's d orbitals hold 7.97 electrons, and dxy + dx²−y² − (dxz + dyz)/2 − dz² is −0.05, with z along the axis of Vzz. These counts move charge from anions to cations, so they compare only between sites with like neighbours, and to about 0.03 electron. A positive imbalance makes Vzz more positive, but uneven p orbitals, which aren't counted, often outweigh it.", "The gradient at Ir is less sure than the known error says.", "The gradient at Ni is less sure than the known error says. In our repeats of gradients over 0.3 × 10²¹ V/m² that passed our other checks, our DFT code's and VASP's sizes differed by over a quarter at 17 of 48 sites of Ni, against 4% of the sites of most other elements.", "At Nb and Ni, a coarser mesh of k-points may change the gradient by up to a quarter, or by 0.04 × 10²¹ V/m² where it is small."]}, "run_times": {"this_property": ["Our DFT code, r²SCAN single point with electric field gradients (4 atoms, 16,800 k-points, spin-polarised): 53 s on 16 vCPUs (Intel Xeon).", "Our DFT code, r²SCAN single point with electric field gradients on a coarser k-mesh as a check (4 atoms, 6,750 k-points, spin-polarised): 2.1 min on 4 vCPUs (Intel Xeon).", "Our DFT code, r²SCAN single point (4 atoms, 3,718 k-points, spin-polarised): 2.3 min on 4 vCPUs (Intel Xeon).", "Together these used 32 vCPU-minutes."]}}